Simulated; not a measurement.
{"formula": "CsErZnTe3", "space_group": "Cmcm", "property": "an insulator's quasiparticle gap, as photoemission measures it", "method": {"name": "G₀W₀, starting from the crystal as relaxed in r²SCAN+rVV10", "program": "dft", "settings": {"start": "HSE06"}, "as_run": ["G₀W₀ from HSE06, by the DFT code, on the structure that r²SCAN+rVV10 relaxed in the DFT code, with the screening's full dependence on frequency and without spin–orbit coupling or phonons."], "by_quantity": ["band gap, least direct gap: G₀W₀ from HSE06"], "in_general": "One step of many-body perturbation theory corrects a starting functional's band edges for screened exchange and correlation. Excitons, phonons and spin–orbit coupling, which usually lower absorption edges, are left out. Started from r²SCAN it averaged 0.1 eV above 24 simple solids' measured gaps, and started from HSE06 0.3, scattering by 0.2. From r²SCAN, shallow filled d levels left gaps too narrow, by 1.4 eV in CuCl and 0.5 in ZnO, probably partly because our basis is incomplete. The DFT code calculates the quasiparticle levels. Our own scripts extrapolate them in plane waves and k-points, interpolate the corrections onto the crystal's denser bands, and for heavy atoms may estimate spin–orbit coupling from its effect in r²SCAN.", "caveats": ["Our PAW files hold the 4f electrons of Er in the core, as those of a trivalent ion, so its 4f moments and levels are left out unless a method treats that shell by name."]}, "notes": ["G₀W₀ from HSE06, by the DFT code, on the structure that r²SCAN+rVV10 relaxed in the DFT code, with the screening's full dependence on frequency and without spin–orbit coupling or phonons."], "structure": {"cell": {"a": 4.353, "b": 16.746, "c": 11.537}, "sites": [["Cs", "4c", 0, 0.2552, 0.25], ["Er", "4a", 0, 0, 0], ["Zn", "4c", 0, 0.5402, 0.25], ["Te", "4c", 0, 0.942, 0.25], ["Te", "8f", 0, 0.3779, 0.5555]], "relaxed_in": "r²SCAN+rVV10", "starting_structure": "a measured one from the Crystallography Open Database"}, "values": {"band_gap_by_G₀W₀_from_HSE06_in_eV": 2.81, "least_direct_gap_by_G₀W₀_from_HSE06_in_eV": 2.83, "excess_of_the_least_direct_gap_over_the_band_gap_by_G₀W₀_from_HSE06_in_eV": 0.01}, "notes_on_the_results": {"notes": ["Band gap by G₀W₀: 2.81 eV, indirect, from Γ to the zone-boundary point k = (0, 1, 0). The least direct gap is 2.83 eV, at Γ. Other k-points, in another valley or along a flat band, lie so near an edge in energy that whether the gap is direct is too close to tell. Taken at face value, the conduction band is 0.01 eV higher at Γ than at the zone-boundary point k = (0, 1, 0). In r²SCAN+rVV10 the conduction-band bottom is at Γ, where G₀W₀'s band is too near its own bottom to tell which is lower. Here k is in the reciprocal axes of the conventional cell.", "In HSE06, G₀W₀'s two edge states lie 2.10 eV apart. With bare exact exchange in place of HSE06's exchange and correlation they would lie 7.3 eV apart, so screening takes back 4.5 eV. The quasiparticles' weights Z are 0.80 at the top and 0.81 at the bottom.", "Convergence: 20 k-points, with the screening and the empty bands cut off at 100 eV, give an unconverged 2.63 eV. Extrapolating the mesh, from 6 and 20 points, changes that by +0.01 eV. Extrapolating the basis, by runs with harder PAW files and cutoffs of up to 260 eV on a coarser mesh, from r²SCAN, and by a remainder that is fitted to higher cutoffs in small cells, changes it by +0.18 eV. The numerical error is about ±0.06 eV, mostly from the basis.", "The 4f electrons of Er are held in the core, so this is the gap between the other bands, and any 4f level inside it is missed. There is no harder PAW file with that core, so every run has the usual one for Er. Spin–orbit coupling on Te can narrow the gap by tenths of an eV or more where its p or d states form a band edge, above all a degenerate one."], "on_the_method": {"caveats": ["The numerical error is about ±0.06 eV, mostly from the basis."], "uncertainty_of_the_calculation": {"band gap": "0.06 eV"}}}, "run_times": {"this_calculation": ["G₀W₀@HSE06 quasiparticle energies with their ground state (12 atoms, 6 k-points, 1,035 bands, 100 eV screening cutoff): 2.4 min on 4 vCPUs (AMD EPYC).", "G₀W₀@HSE06 quasiparticle energies with their ground state (12 atoms, 20 k-points, 1,035 bands, 100 eV screening cutoff): 86 s on 16 vCPUs (AMD EPYC).", "G₀W₀@r²SCAN quasiparticle energies with their ground state, 2 runs (12 atoms, 4 k-points): 33 s (1,035 bands, 100 eV screening cutoff) and 93 s (1,115 bands, 105 eV screening cutoff) on 4 vCPUs (AMD EPYC).", "G₀W₀@r²SCAN quasiparticle energies with their ground state (12 atoms, 4 k-points, 2,112 bands, 165 eV screening cutoff): 59 s on 16 vCPUs (AMD EPYC).", "G₀W₀@r²SCAN quasiparticle energies with their ground state (12 atoms, 4 k-points, 4,091 bands, 260 eV screening cutoff): 2.2 min on 60 vCPUs (AMD EPYC).", "r²SCAN+rVV10 single point with band energies (12 atoms, 24 k-points, bands at 8 k-points): 10 s on 4 vCPUs (AMD EPYC).", "Together these used 3.2 vCPU-hours."]}}